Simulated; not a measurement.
{"formula": "Ba3Au2As4", "space_group": "C2/m", "property": "Bader charges", "method": {"name": "r²SCAN+rVV10, with Bader's analysis of the density", "program": "our DFT code", "known_error": "In our tests on over 100 crystals, our DFT code's and VASP's mean charges of an element differed by 0.01 e in the median, and by about 0.3 e at most, in perchlorates, where our DFT code's match a calculation with all the electrons."}, "notes": ["Sites are numbered by element in the order of the structure's list, and are given only where an element's atoms differ by 0.05 e or more.", "A Bader charge is not an oxidation state: in a salt it's usually smaller, and in an alloy it also counts how the atoms share the space.", "Our own script averages the atoms' charges, and gives any maximum of the density on a bond between two like atoms of a non-metal or metalloid to those atoms.", "Electrons between the atoms, as in an electride, count as an atom's unless the density has a maximum there.", "The values leave out spin–orbit coupling."], "structure": {"cell": {"a": 12.209, "b": 4.489, "c": 9.324, "beta": 102.04}, "sites": [["Ba", "2a", 0, 0, 0], ["Ba", "4i", 0.3551, 0, 0.3447], ["Au", "4i", 0.3675, 0, 0.7301], ["As", "4i", 0.0802, 0, 0.3645], ["As", "4i", 0.2888, 0, 0.9672]], "relaxed_in": "r²SCAN+rVV10", "starting_structure": "a calculated one from the Alexandria database"}, "values": {"mean_charges_e": {"Ba": 1.35, "Au": -0.61, "As": -0.71}, "charges_of_unlike_sites_e": {"As1": -0.85, "As2": -0.56}, "mean_basin_volumes_Å3": {"Ba": 26.9, "Au": 27.4, "As": 28.6}}, "ground_state": {"method": "r²SCAN+rVV10", "program": "our DFT code", "energy_above_hull_meV_per_atom": 47, "magnetic_order": "none"}, "run_times": {"this_property": ["Our DFT code, r²SCAN+rVV10 single point with Bader charges (9 atoms, 384 k-points): 12 s on 16 vCPUs (AMD EPYC)."]}}